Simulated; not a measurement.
{"formula": "MgAgP", "space_group": "F-43m", "property": "Pockels effect", "method": {"name": "r²SCAN perturbation theory for χ⁽²⁾, the Raman tensors, the Born charges and the vibrations at Γ, in a clamped cell at 0 K and at low optical frequency", "program": "The DFT code, with our own scripts for combining those by Veithen, Gonze and Ghosez's formula", "known_error": "The error of these figures isn't known, since our tests against measurement counted no such run."}, "notes": ["A direction in square brackets is a lattice vector's."], "caution": "Some of these results are doubtful; see the notes after them.", "structure": {"cell": {"a": 6.103}, "sites": [["Mg", "4a", 0, 0, 0], ["Ag", "4b", 0.5, 0.5, 0.5], ["P", "4c", 0.25, 0.25, 0.25]], "relaxed_in": "r²SCAN", "starting_structure": "a calculated one from the Alexandria database"}, "values": {"largest_r_pm_per_V": null, "largest_n3r_pm_per_V": null, "largest_n3r_over_the_permittivity_along_the_field_pm_per_V": null}, "ground_state": {"method": "r²SCAN", "program": "dft", "energy_above_hull_meV_per_atom": 73, "magnetic_order": "none"}, "notes_on_the_results": {"notes": ["This run failed a check, so its figures are only in these notes, as calculated, and aren't given as values. In r²SCAN the least direct gap is only 0.47 eV, under our limit of 0.7 eV, below which a response of third order depends strongly on the gap, and may not be converged.", "The electrons' response keeps r²SCAN's own gap, which is about 0.5 eV on its k-mesh, though a mesh can miss the band edges. The cell is clamped, as above its acoustic resonances, so the part that a piezoelectric strain adds is left out.", "r in pm/V, with its electrons' and its ions' parts in brackets, and x, y and z along a, b and c: r₄₁ = +6.22 (−0.98, +7.20), and symmetry gives the rest.", "The largest coefficient for any polarisation of the light and direction of the field is 7.18 pm/V, for light polarised along [111] and a field along [111]. The clamped permittivity along that field is 20.3.", "Of that coefficient, taken as positive, the electrons give −1.13 pm/V and the ions +8.31. The ions' largest parts come from the vibrations at 266 cm⁻¹ (+4.70 pm/V, with its kinetic energy 58% on Mg and 42% on P) and 124 cm⁻¹ (+3.61 pm/V, with 39% on P, 34% on Ag and 27% on Mg).", "The electrons' refractive index n at low frequency is 3.442. A field E changes the refractive index n by −n³rE/2.", "The product n³r reaches 293 pm/V, for about the same light and field as r.", "The ratio of n³r to the clamped permittivity along the field reaches 14.4 pm/V, for about the same light and field as r.", "The remaining notes are on the crystal's structure and ground state.", "In r²SCAN, a gap as narrow as this crystal's is often half the real one, or less."]}, "run_times": {"this_property": ["r²SCAN DFPT Raman tensors and χ⁽²⁾ with their ground state (3 atoms, 6×6×6 k-mesh, 10×10×10 k-mesh for the density and further k-points of its own for the field's response): 33 s on 16 vCPUs (Intel Xeon).", "r²SCAN DFPT Γ-point phonons, permittivity and Born charges with their ground state (3 atoms, 9×9×9 k-mesh, further k-points of its own for the field's response): 29 s on 4 vCPUs (Intel Xeon).", "Together these used 11 vCPU-minutes."]}}